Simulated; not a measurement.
{"formula": "Mg4CoSn", "space_group": "Immm", "property": "Mössbauer parameters", "of": {"nucleus": "119Sn"}, "method": {"name": "r²SCAN", "program": "dft", "known_error": "In our tests its isomer shifts missed 27 measured ones by 0.12 mm/s on average, and its splittings were typically a quarter off, and too large for tin(II)."}, "notes": ["The parameters are for atoms at rest. Velocities are for the γ ray of 23.87 keV. The splitting has the sign of eQVzz, for the excited level's tabulated quadrupole moment Q of −132 mb (Stone, IAEA, INDC(NDS)-0833, 2021).", "The hyperfine field rests on the calculated magnetic order, leaves out its orbital and dipolar parts, and isn't given as a value. At Sb in Pd₂MnSb it was 15% too large (Phys. Rev. C 13, OSTI 7362589).", "The isomer shift is against CaSnO₃ or SnO₂, from the density at the nucleus by a straight line that is fitted to the measured shifts of 27 sites. How well it ranks similar crystals hasn't been tested.", "Spin–orbit coupling is left out, which can move the gradients at and beside Sn. In our tests it moved some heavy elements' by next to nothing, and Bi's in Bi₂Se₃ by over half.", "The gradients are those of the magnetic state, whose order, uneven filling of the orbitals or slight distortion can give a site a gradient or an asymmetry that the structure's symmetry forbids.", "The remaining notes are on the crystal's structure and ground state.", "r²SCAN puts the magnetic metals Cr, Fe and Co too low in energy beside many of their compounds, so one that has been made can seem unstable, most of all where that element is among its competing phases.", "r²SCAN can give a metal moments that are too large, or that the real one lacks, and can choose the wrong order."], "values": {"sites": {"Sn": {"isomer_shift_mm_per_s": 1.98, "quadrupole_splitting_mm_per_s": 0.47, "Vzz_1e21_V_per_m2": -5.66, "asymmetry": 0.17, "Vzz_axis": "along c", "contact_hyperfine_field_T": null}}}, "structure": {"cell": {"a": 4.887, "b": 7.438, "c": 13.58}, "sites": [["Mg", "4g", 0, 0.298, 0], ["Mg", "4i", 0, 0, 0.1744], ["Mg", "8l", 0, 0.2695, 0.3701], ["Co", "4e", 0.2558, 0, 0], ["Sn", "4j", 0.5, 0, 0.3159]], "relaxed_in": "r²SCAN", "starting_structure": "a calculated one from the Alexandria database"}, "ground_state": {"method": "r²SCAN", "program": "dft", "energy_above_hull_meV_per_atom": 84, "magnetic_order": "ferromagnetic"}, "notes_on_the_results": {"notes": ["At Sn the calculation gives a contact hyperfine field of −2.5 T, counted as positive along the crystal's net spin moment.", "By Löwdin's projections, Sn's valence shell holds 1.78 s and 4.40 p electrons, of which the p orbital along the axis of Vzz holds 1.47 electrons, and the two across it 1.47 each on average. These counts move charge from anions to cations, so they compare only between sites with like neighbours, and to about 0.03 electron. In our tests an imbalance of under 0.2 electron followed the gradient poorly. In a few test crystals an s electron was worth about +3.6 mm/s of shift, and a p electron −0.4."]}, "run_times": {"this_property": ["r²SCAN single point with electric field gradients, 2 runs (12 atoms, spin-polarised): 31 s (432 k-points) and 57 s (784 k-points) on 16 vCPUs (AMD EPYC).", "r²SCAN single point (12 atoms, 432 k-points, spin-polarised): 43 s on 16 vCPUs (AMD EPYC).", "Together these used 35 vCPU-minutes."]}}